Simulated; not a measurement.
{"formula": "LuBO3", "space_group": "R-3c", "property": "band gap under pressure", "method": {"name": "r²SCAN, from cells of slightly less and more volume with the shape and atoms relaxed, at 0 K", "program": "dft", "known_error": "In our tests of r²SCAN on nine mostly stiff crystals without moments, the gap's dE/d ln V was on average 1.0 eV from the measured one and its dE/dP 7 meV per GPa, though a soft crystal's error per GPa can be many times that."}, "notes": ["The remaining notes are on the crystal's structure and ground state.", "A real form can lie above another if it is made at high pressure or temperature. DFT can also misrank two forms, as r²SCAN puts rutile above anatase, and hcp Co above bcc.", "The gap in r²SCAN is typically 20 to 30% too narrow, by our tests."], "caution": "Some of these results are doubtful; see the notes after them.", "structure": {"cell": {"a": 4.915, "c": 16.156}, "sites": [["Lu", "6b", 0, 0, 0], ["B", "6a", 0, 0, 0.25], ["O", "18e", 0.2804, 0, 0.25]], "relaxed_in": "r²SCAN", "starting_structure": "a measured one from the Crystallography Open Database"}, "values": {"gap_slope_with_pressure_meV_per_GPa": 40.6, "gap_slope_with_log_volume_eV": -6.26, "least_direct_gap_slope_with_log_volume_eV": null, "hydrostatic_bulk_modulus_GPa": 154}, "ground_state": {"method": "r²SCAN", "program": "dft", "energy_above_hull_meV_per_atom": 13, "band_gap_eV": 5.75, "magnetic_order": "none"}, "notes_on_the_results": {"notes": ["With 2% less and more volume (steps of 0.02 in ln V), and the shape and atoms relaxed, the pressure changes by +3.21 and −2.96 GPa, which is a bulk modulus of 154 GPa. Each 1% of volume changes a by 0.20% and c by 0.59%.", "The r²SCAN gap changes by +123 meV when squeezed and by −127 meV when stretched, so dE/d ln V is −6.26 eV and dE/dP is 40.6 meV per GPa.", "The least direct gap changes by +10 meV when squeezed and by −67 meV when stretched. Those make no single slope. The squeezed side alone gives a dE/d ln V of −0.48 eV and the stretched side −3.37, and neither counts as a result.", "The remaining notes are on the crystal's structure and ground state.", "The crystal lies 13 meV per atom above another structure of this formula, one built by analogy with a form of ErBO₃, in space group C2/c."]}, "run_times": {"this_property": ["r²SCAN relaxation in a fixed cell, 5 runs (10 atoms, 432 k-points): from 6 s (1 step) to 8 s (3 steps) on 16 vCPUs (AMD EPYC), summing to 35 s.", "r²SCAN single point with band energies, 3 runs (10 atoms, 108 k-points, bands at 39 k-points): 6 to 7 s each on 4 vCPUs (AMD EPYC), summing to 19 s.", "Together these used 11 vCPU-minutes."]}}